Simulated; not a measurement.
{"formula": "In4Ga2Bi", "space_group": "Cmmm", "property": "Bader charges", "method": {"name": "r²SCAN, with Bader's analysis of the density", "program": "our DFT code", "known_error": "In our tests on over 100 crystals, our DFT code's and VASP's mean charges of an element differed by 0.01 e in the median, and by about 0.3 e at most, in perchlorates, where our DFT code's match a calculation with all the electrons."}, "notes": ["A Bader charge is not an oxidation state: in a salt it's usually smaller, and in an alloy it also counts how the atoms share the space.", "Our own script averages the atoms' charges, and gives any maximum of the density on a bond between two like atoms of a non-metal or metalloid to those atoms.", "Electrons between the atoms, as in an electride, count as an atom's unless the density has a maximum there.", "The values leave out spin–orbit coupling."], "caution": "The crystal's structure or ground state is in some doubt; see the notes after the results.", "structure": {"cell": {"a": 4.112, "b": 20.715, "c": 4.196}, "sites": [["In", "4i", 0, 0.0754, 0], ["In", "4j", 0, 0.329, 0.5], ["Ga", "4i", 0, 0.2113, 0], ["Bi", "2c", 0.5, 0, 0.5]], "relaxed_in": "r²SCAN", "starting_structure": "a calculated one from the Alexandria database"}, "values": {"mean_charges_e": {"In": 0.19, "Ga": -0.21, "Bi": -0.32}, "mean_basin_volumes_Å3": {"In": 26.1, "Ga": 20.5, "Bi": 33.3}}, "ground_state": {"method": "r²SCAN", "program": "our DFT code", "energy_above_hull_meV_per_atom": 87, "magnetic_order": "none"}, "notes_on_the_results": {"notes": ["The remaining notes are on the crystal's structure and ground state.", "The crystal's relaxation moved far from the starting structure."]}, "run_times": {"this_property": ["Our DFT code, r²SCAN single point with Bader charges (7 atoms, 480 k-points): 25 s on 4 vCPUs (AMD EPYC)."]}}